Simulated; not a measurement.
{"material": "amorphous Ti₂Y₂O₇ on Ge", "family": "amorphous insulators on silicon, germanium and other cubic channels", "design": {"channel": "Ge", "host": "Ti", "guest": "Y", "share": 0.5, "nitrogen": 0}, "what": "one periodic stack of amorphous Ti₂Y₂O₇ and Ge(001), with two interfaces", "formula": "Ti22Y22Ge88O93", "method": "A stack is periodic, with two abrupt interfaces on Ge(001), and has no native oxide, interlayer, hydrogen or fixed charge. The insulator has just enough extra anions to take the electrons of the faces' cut bonds. The insulator was melted and quenched between the faces by the learned potential PET-MAD, with every mass set to 25 u, under restraints that keep the channel whole, its back bonds free of anions, the anions apart and the film unpolarised. Then r²SCAN relaxed it for up to about eight steps at one k-point, with the channel's inner planes held, and lined up the two sides by the potentials at their atoms. The insulator's edges are medians over 6 cells of the glass alone, which PET-MAD quenched and r²SCAN relaxed. They are from PBE0 with 1/ε∞ of exact exchange, in one snapshot of PET-MAD's zero-point and 300 K vibrations. The channel's edges are HSE06's at r²SCAN's lattice, with the valence edge raised as spin–orbit coupling raises r²SCAN's. The code is our DFT code, but for the channel's lattice and spin–orbit shift and the glass's ε∞, which are VASP's.", "check_against_measurements": {"summary": "This method failed its check, against internal photoemission from one group on 12 channels and photoemission from seven groups on silicon. Between channels, a change in the insulator's conduction edge over the channel's valence edge was 0.68 eV off (root mean square), where 0.5 was allowed and predicting no change gives 0.70. A change of insulator was 0.69 eV off for electrons, against 0.64, and 0.87 for holes, against 0.92. Without silica, both were about twice as far off as predicting no change. Against internal photoemission, the conduction edges of insulators other than silica lay 0.5 eV too low on silicon, on average, and 0.5 eV too high on germanium. Barriers for holes were 0.7 eV too high on average, and Al₂O₃'s and HfO₂'s on silicon 0.9 to 2.3 eV too high. Nine of the alloy channels weren't compared, SiGe among them. The channel's gap, which the barrier for electrons subtracts, is unchecked, as are the density, the permittivity and the bonds.", "properties": {}}, "caveats": ["The potential feels no long-range field, and it sets where the ions near the interface end up, and so the interface's dipole. Melting eight pairs again in r²SCAN moved their mean barriers by up to 0.7 eV, and the standard errors leave that out.", "A stack has a gap if r²SCAN gives it over 0.3 eV at its one k-point. The others are averaged in, and the mean is unsound if they are the majority.", "By our own rule, a cell is partly crystallised if its cations' strongest Bragg peak is over half a perfect crystal's. Glassy ones have 0.15 to 0.4 of it, and some lie between.", "The hybrid's gaps of these glasses can miss those of real films by about 2 eV either way. Silica's is 9.9 eV against a measured 8.9 (Afanas'ev and Stesmans, 2000)."], "this_stack": {"electron_barrier_ev": 1.689, "hole_barrier_ev": 2.914, "r2scan_gap_at_one_k_point_ev": 0.831}, "mean_of_all_stacks": {"electron_barrier_ev": 1.847, "hole_barrier_ev": 2.757, "percent_with_a_gap": 100.0}, "partly_crystallised": false, "strongest_bragg_peak_of_the_cations": 0.269, "mean_atom_of_the_channel_faces": {"bonds_to_insulator_anions": 2.0, "bonds_to_insulator_cations": 0.0, "bonds_along_the_face": 0.0, "share_with_under_four_bonds": 0.0}, "largest_force_left_ev_angstrom": 0.643, "quench_ps": 13.8, "structure_from_learned_potential": {"lattice_angstrom": [[11.361, 0.0, 0.0], [0.0, 11.361, 0.0], [0.0, 0.0, 31.169]], "sites_fractional": [["Ge", 0.0231, 0.0358, 0.4615], ["Ge", 0.2408, 0.2379, 0.4587], ["Ge", 0.9995, 0.5182, 0.4521], ["Ge", 0.282, 0.7579, 0.4612], ["Ge", 0.481, 0.9813, 0.4549], ["Ge", 0.7944, 0.2984, 0.4611], ["Ge", 0.5182, 0.527, 0.4618], ["Ge", 0.7242, 0.7373, 0.4517], ["Ge", 0.1299, 0.3802, 0.4126], ["Ge", 0.3706, 0.1248, 0.4112], ["Ge", 0.1282, 0.8757, 0.4183], ["Ge", 0.3808, 0.625, 0.4103], ["Ge", 0.6299, 0.3826, 0.4164], ["Ge", 0.8842, 0.1399, 0.4133], ["Ge", 0.6236, 0.8817, 0.4081], ["Ge", 0.8669, 0.6294, 0.4069], ["Ge", 0.0065, 0.2572, 0.3652], ["Ge", 0.2477, 0.9968, 0.3665], ["Ge", 0.0026, 0.756, 0.3673], ["Ge", 0.2527, 0.5014, 0.3659], ["Ge", 0.5034, 0.2521, 0.3686], ["Ge", 0.7558, 0.0087, 0.367], ["Ge", 0.5012, 0.7524, 0.364], ["Ge", 0.7474, 0.4981, 0.3643], ["Ge", 0.125, 0.125, 0.3189], ["Ge", 0.375, 0.375, 0.3189], ["Ge", 0.125, 0.625, 0.3189], ["Ge", 0.375, 0.875, 0.3189], ["Ge", 0.625, 0.125, 0.3189], ["Ge", 0.875, 0.375, 0.3189], ["Ge", 0.625, 0.625, 0.3189], ["Ge", 0.875, 0.875, 0.3189], ["Ge", 0.0, 0.0, 0.2734], ["Ge", 0.25, 0.25, 0.2734], ["Ge", 0.0, 0.5, 0.2734], ["Ge", 0.25, 0.75, 0.2734], ["Ge", 0.5, 0.0, 0.2734], ["Ge", 0.75, 0.25, 0.2734], ["Ge", 0.5, 0.5, 0.2734], ["Ge", 0.75, 0.75, 0.2734], ["Ge", 0.125, 0.375, 0.2278], ["Ge", 0.375, 0.125, 0.2278], ["Ge", 0.125, 0.875, 0.2278], ["Ge", 0.375, 0.625, 0.2278], ["Ge", 0.625, 0.375, 0.2278], ["Ge", 0.875, 0.125, 0.2278], ["Ge", 0.625, 0.875, 0.2278], ["Ge", 0.875, 0.625, 0.2278], ["Ge", 0.0, 0.25, 0.1822], ["Ge", 0.25, 0.0, 0.1822], ["Ge", 0.0, 0.75, 0.1822], ["Ge", 0.25, 0.5, 0.1822], ["Ge", 0.5, 0.25, 0.1822], ["Ge", 0.75, 0.0, 0.1822], ["Ge", 0.5, 0.75, 0.1822], ["Ge", 0.75, 0.5, 0.1822], ["Ge", 0.125, 0.125, 0.1367], ["Ge", 0.375, 0.375, 0.1367], ["Ge", 0.125, 0.625, 0.1367], ["Ge", 0.375, 0.875, 0.1367], ["Ge", 0.625, 0.125, 0.1367], ["Ge", 0.875, 0.375, 0.1367], ["Ge", 0.625, 0.625, 0.1367], ["Ge", 0.875, 0.875, 0.1367], ["Ge", 0.0013, 0.9951, 0.0903], ["Ge", 0.2484, 0.2561, 0.0883], ["Ge", 0.9985, 0.5018, 0.0862], ["Ge", 0.2541, 0.7477, 0.0921], ["Ge", 0.4963, 0.0022, 0.0899], ["Ge", 0.7526, 0.251, 0.0902], ["Ge", 0.5064, 0.4897, 0.0916], ["Ge", 0.7559, 0.7508, 0.0893], ["Ge", 0.1199, 0.3721, 0.038], ["Ge", 0.3819, 0.1374, 0.043], ["Ge", 0.1363, 0.8743, 0.046], ["Ge", 0.3777, 0.614, 0.0505], ["Ge", 0.6366, 0.3797, 0.0425], ["Ge", 0.8741, 0.1213, 0.0463], ["Ge", 0.6244, 0.8751, 0.0467], ["Ge", 0.8836, 0.6389, 0.038], ["Ge", 0.0054, 0.2196, 0.9955], ["Ge", 0.2339, 0.026, 0.0029], ["Ge", 0.0396, 0.7479, 0.992], ["Ge", 0.2424, 0.5217, 0.9987], ["Ge", 0.5319, 0.2379, 0.9958], ["Ge", 0.7288, 0.0167, 0.0013], ["Ge", 0.5123, 0.7271, 0.0074], ["Ge", 0.7363, 0.5289, 0.9948], ["O", 0.8381, 0.4086, 0.7796], ["O", 0.4486, 0.1558, 0.5831], ["O", 0.6093, 0.5195, 0.6841], ["O", 0.5379, 0.0238, 0.8173], ["Ti", 0.3664, 0.1412, 0.727], ["O", 0.277, 0.8161, 0.8937], ["Y", 0.4108, 0.3469, 0.5574], ["O", 0.0316, 0.827, 0.9433], ["O", 0.9435, 0.0996, 0.6788], ["O", 0.1099, 0.1064, 0.9831], ["Ti", 0.5927, 0.2134, 0.7741], ["O", 0.1046, 0.011, 0.7626], ["O", 0.4687, 0.5453, 0.798], ["O", 0.772, 0.2601, 0.5154], ["Ti", 0.2314, 0.9292, 0.7922], ["Y", 0.4597, 0.6933, 0.5514], ["Y", 0.4157, 0.1577, 0.8489], ["O", 0.3847, 0.1486, 0.6658], ["Y", 0.0959, 0.9744, 0.6919], ["O", 0.2889, 0.688, 0.5113], ["O", 0.1889, 0.1756, 0.8966], ["O", 0.934, 0.2423, 0.9474], ["Ti", 0.3969, 0.8807, 0.9245], ["O", 0.1857, 0.2966, 0.8162], ["O", 0.7611, 0.5857, 0.8516], ["Ti", 0.6039, 0.9571, 0.8694], ["O", 0.5758, 0.265, 0.8294], ["Ti", 0.5247, 0.585, 0.7329], ["O", 0.1424, 0.631, 0.974], ["O", 0.8836, 0.2358, 0.5963], ["O", 0.6316, 0.1251, 0.9785], ["O", 0.958, 0.3584, 0.6829], ["Ti", 0.1049, 0.3385, 0.7139], ["O", 0.3701, 0.5232, 0.722], ["O", 0.6163, 0.354, 0.7522], ["O", 0.9346, 0.8727, 0.7101], ["O", 0.4736, 0.4962, 0.5141], ["O", 0.5543, 0.7578, 0.8281], ["O", 0.1422, 0.4643, 0.744], ["O", 0.836, 0.3227, 0.8551], ["O", 0.9508, 0.0044, 0.5103], ["Ti", 0.4438, 0.4349, 0.9126], ["Y", 0.7426, 0.7381, 0.8042], ["O", 0.5533, 0.836, 0.9128], ["O", 0.1255, 0.8444, 0.8269], ["Y", 0.2117, 0.6235, 0.9007], ["O", 0.543, 0.1037, 0.7273], ["O", 0.6894, 0.0743, 0.8859], ["O", 0.3493, 0.817, 0.7972], ["O", 0.6481, 0.0668, 0.586], ["Ti", 0.8866, 0.2337, 0.6556], ["O", 0.2797, 0.9816, 0.9517], ["Ti", 0.2268, 0.85, 0.6089], ["O", 0.7622, 0.1644, 0.7746], ["O", 0.6764, 0.5846, 0.7633], ["O", 0.8372, 0.925, 0.5839], ["O", 0.3938, 0.865, 0.4769], ["Y", 0.5807, 0.1643, 0.6468], ["Y", 0.9024, 0.5085, 0.8917], ["O", 0.3191, 0.5019, 0.949], ["O", 0.7044, 0.8848, 0.7604], ["O", 0.4983, 0.7322, 0.7253], ["O", 0.1061, 0.5706, 0.6303], ["Y", 0.6556, 0.4477, 0.8203], ["Y", 0.8617, 0.1525, 0.8929], ["Ti", 0.6245, 0.4829, 0.6265], ["Ti", 0.9662, 0.7287, 0.7329], ["Ti", 0.0938, 0.6931, 0.8132], ["O", 0.3527, 0.3573, 0.8714], ["O", 0.0685, 0.6105, 0.4883], ["O", 0.6802, 0.9834, 0.6627], ["Ti", 0.866, 0.8567, 0.9153], ["O", 0.3284, 0.9915, 0.741], ["O", 0.2105, 0.2101, 0.7295], ["O", 0.1319, 0.1385, 0.4795], ["O", 0.988, 0.1574, 0.8306], ["O", 0.4813, 0.3114, 0.9492], ["Ti", 0.172, 0.4051, 0.6091], ["O", 0.8397, 0.7, 0.9249], ["O", 0.7958, 0.944, 0.9577], ["O", 0.9555, 0.9806, 0.8901], ["O", 0.6119, 0.629, 0.9765], ["O", 0.7899, 0.4737, 0.6184], ["O", 0.5585, 0.3423, 0.6133], ["Ti", 0.1052, 0.161, 0.7914], ["Ti", 0.507, 0.0088, 0.5614], ["Ti", 0.4131, 0.6777, 0.828], ["O", 0.4046, 0.6162, 0.8823], ["O", 0.8946, 0.4187, 0.4801], ["O", 0.7889, 0.4755, 0.9468], ["Y", 0.2139, 0.6053, 0.6891], ["O", 0.9326, 0.7116, 0.7892], ["Y", 0.9301, 0.8134, 0.5391], ["O", 0.1805, 0.0229, 0.6313], ["O", 0.6106, 0.6511, 0.478], ["O", 0.3249, 0.2885, 0.5003], ["O", 0.5662, 0.8556, 0.5767], ["Y", 0.7861, 0.013, 0.7204], ["O", 0.2432, 0.2557, 0.5953], ["O", 0.4068, 0.2338, 0.7747], ["O", 0.7967, 0.8052, 0.4928], ["O", 0.1956, 0.386, 0.6684], ["O", 0.101, 0.4376, 0.8969], ["O", 0.7582, 0.7503, 0.6324], ["O", 0.9303, 0.6244, 0.5622], ["Y", 0.3091, 0.4331, 0.7819], ["O", 0.4491, 0.0168, 0.8939], ["Y", 0.7748, 0.4517, 0.717], ["O", 0.0038, 0.2492, 0.7582], ["Y", 0.1442, 0.9746, 0.8965], ["O", 0.2384, 0.6062, 0.8212], ["Ti", 0.7024, 0.8854, 0.6149], ["O", 0.5358, 0.0345, 0.5047], ["O", 0.1221, 0.7098, 0.7443], ["O", 0.9034, 0.6079, 0.7028], ["Y", 0.8785, 0.4157, 0.5558], ["Y", 0.6512, 0.6702, 0.903], ["O", 0.246, 0.0528, 0.8272], ["O", 0.0593, 0.4149, 0.5678], ["O", 0.3173, 0.7243, 0.5979], ["O", 0.351, 0.9645, 0.5848], ["Ti", 0.8734, 0.2656, 0.799], ["Ti", 0.1881, 0.3172, 0.8757], ["O", 0.7485, 0.8462, 0.8684], ["Y", 0.8187, 0.1, 0.5531], ["O", 0.0378, 0.6442, 0.8638], ["Ti", 0.3039, 0.1166, 0.6141], ["O", 0.1786, 0.8075, 0.6643], ["O", 0.5572, 0.5821, 0.5924], ["O", 0.4042, 0.7915, 0.9752], ["O", 0.287, 0.4821, 0.5812], ["O", 0.7403, 0.2465, 0.6773], ["Y", 0.9064, 0.6266, 0.6309], ["O", 0.5793, 0.4774, 0.8906], ["Y", 0.5111, 0.9009, 0.7618], ["Y", 0.1462, 0.6171, 0.5554], ["O", 0.1067, 0.8095, 0.5724]]}, "structure_after_r2scan": {"lattice_angstrom": [[11.361, 0.0, 0.0], [0.0, 11.361, 0.0], [0.0, 0.0, 31.169]], "sites_fractional": [["Ge", 0.0199, 0.0297, 0.4601], ["Ge", 0.2362, 0.2313, 0.4572], ["Ge", 0.9931, 0.5107, 0.4495], ["Ge", 0.2782, 0.7544, 0.4595], ["Ge", 0.4759, 0.9754, 0.4518], ["Ge", 0.789, 0.2889, 0.4578], ["Ge", 0.5115, 0.5206, 0.4592], ["Ge", 0.7177, 0.731, 0.4514], ["Ge", 0.128, 0.3769, 0.4123], ["Ge", 0.3665, 0.1211, 0.4098], ["Ge", 0.1243, 0.8718, 0.418], ["Ge", 0.3766, 0.6224, 0.4093], ["Ge", 0.6256, 0.3774, 0.4155], ["Ge", 0.8832, 0.1343, 0.4119], ["Ge", 0.622, 0.8772, 0.4075], ["Ge", 0.8626, 0.6271, 0.4063], ["Ge", 0.0049, 0.2549, 0.3644], ["Ge", 0.2444, 0.9928, 0.3655], ["Ge", 0.9999, 0.7529, 0.3663], ["Ge", 0.2499, 0.4989, 0.3647], ["Ge", 0.5005, 0.2486, 0.3671], ["Ge", 0.7532, 0.0054, 0.3657], ["Ge", 0.4987, 0.7494, 0.3632], ["Ge", 0.7443, 0.4951, 0.3636], ["Ge", 0.125, 0.125, 0.3189], ["Ge", 0.375, 0.375, 0.3189], ["Ge", 0.125, 0.625, 0.3189], ["Ge", 0.375, 0.875, 0.3189], ["Ge", 0.625, 0.125, 0.3189], ["Ge", 0.875, 0.375, 0.3189], ["Ge", 0.625, 0.625, 0.3189], ["Ge", 0.875, 0.875, 0.3189], ["Ge", 0.0, 0.0, 0.2734], ["Ge", 0.25, 0.25, 0.2734], ["Ge", 0.0, 0.5, 0.2734], ["Ge", 0.25, 0.75, 0.2734], ["Ge", 0.5, 0.0, 0.2734], ["Ge", 0.75, 0.25, 0.2734], ["Ge", 0.5, 0.5, 0.2734], ["Ge", 0.75, 0.75, 0.2734], ["Ge", 0.125, 0.375, 0.2278], ["Ge", 0.375, 0.125, 0.2278], ["Ge", 0.125, 0.875, 0.2278], ["Ge", 0.375, 0.625, 0.2278], ["Ge", 0.625, 0.375, 0.2278], ["Ge", 0.875, 0.125, 0.2278], ["Ge", 0.625, 0.875, 0.2278], ["Ge", 0.875, 0.625, 0.2278], ["Ge", 0.0, 0.25, 0.1822], ["Ge", 0.25, 0.0, 0.1822], ["Ge", 0.0, 0.75, 0.1822], ["Ge", 0.25, 0.5, 0.1822], ["Ge", 0.5, 0.25, 0.1822], ["Ge", 0.75, 0.0, 0.1822], ["Ge", 0.5, 0.75, 0.1822], ["Ge", 0.75, 0.5, 0.1822], ["Ge", 0.125, 0.125, 0.1367], ["Ge", 0.375, 0.375, 0.1367], ["Ge", 0.125, 0.625, 0.1367], ["Ge", 0.375, 0.875, 0.1367], ["Ge", 0.625, 0.125, 0.1367], ["Ge", 0.875, 0.375, 0.1367], ["Ge", 0.625, 0.625, 0.1367], ["Ge", 0.875, 0.875, 0.1367], ["Ge", 0.0008, 0.9956, 0.0906], ["Ge", 0.2496, 0.2534, 0.0887], ["Ge", 0.9972, 0.5025, 0.0872], ["Ge", 0.252, 0.7496, 0.0921], ["Ge", 0.4961, 0.0019, 0.0906], ["Ge", 0.752, 0.2512, 0.091], ["Ge", 0.5044, 0.4915, 0.092], ["Ge", 0.7565, 0.75, 0.0899], ["Ge", 0.1186, 0.3716, 0.0402], ["Ge", 0.379, 0.1316, 0.0423], ["Ge", 0.1351, 0.8764, 0.0449], ["Ge", 0.3771, 0.6177, 0.0505], ["Ge", 0.6341, 0.3789, 0.0432], ["Ge", 0.8727, 0.1213, 0.0467], ["Ge", 0.6263, 0.8762, 0.0481], ["Ge", 0.879, 0.6348, 0.0375], ["Ge", 0.0017, 0.2251, 0.9975], ["Ge", 0.2299, 0.0268, 0.9998], ["Ge", 0.0366, 0.7446, 0.9938], ["Ge", 0.2419, 0.5186, 0.0016], ["Ge", 0.5314, 0.2344, 0.9985], ["Ge", 0.7291, 0.0149, 0.0016], ["Ge", 0.5112, 0.7337, 0.009], ["Ge", 0.7273, 0.5282, 0.9941], ["O", 0.8142, 0.3976, 0.7822], ["O", 0.4457, 0.1393, 0.5801], ["O", 0.6067, 0.5179, 0.6808], ["O", 0.5425, 0.997, 0.8188], ["Ti", 0.3577, 0.1301, 0.7238], ["O", 0.2802, 0.8014, 0.8959], ["Y", 0.4052, 0.3382, 0.5562], ["O", 0.03, 0.8152, 0.9432], ["O", 0.9472, 0.0949, 0.6799], ["O", 0.107, 0.1139, 0.9845], ["Ti", 0.5904, 0.2112, 0.7668], ["O", 0.11, 0.0011, 0.7623], ["O", 0.4479, 0.5218, 0.7891], ["O", 0.7687, 0.2481, 0.5124], ["Ti", 0.236, 0.9173, 0.7926], ["Y", 0.4499, 0.6792, 0.55], ["Y", 0.425, 0.1449, 0.8449], ["O", 0.3767, 0.1305, 0.6627], ["Y", 0.0925, 0.9667, 0.6903], ["O", 0.2827, 0.6824, 0.5096], ["O", 0.113, 0.161, 0.8928], ["O", 0.9253, 0.253, 0.9506], ["Ti", 0.3985, 0.8792, 0.9242], ["O", 0.1799, 0.2845, 0.8155], ["O", 0.7585, 0.5675, 0.8505], ["Ti", 0.6108, 0.9554, 0.8723], ["O", 0.576, 0.2577, 0.8233], ["Ti", 0.5109, 0.5771, 0.7279], ["O", 0.1386, 0.6255, 0.9773], ["O", 0.8815, 0.2271, 0.5926], ["O", 0.6299, 0.1222, 0.9796], ["O", 0.9141, 0.3531, 0.69], ["Ti", 0.0768, 0.3142, 0.7077], ["O", 0.3636, 0.5142, 0.7112], ["O", 0.6052, 0.3505, 0.7443], ["O", 0.9286, 0.8719, 0.7075], ["O", 0.4649, 0.4885, 0.5114], ["O", 0.5503, 0.6904, 0.8339], ["O", 0.1423, 0.4497, 0.7218], ["O", 0.8566, 0.3078, 0.856], ["O", 0.9471, 0.9912, 0.5083], ["Ti", 0.4253, 0.4187, 0.9131], ["Y", 0.7361, 0.7289, 0.8046], ["O", 0.5459, 0.8219, 0.9102], ["O", 0.1307, 0.8268, 0.825], ["Y", 0.1934, 0.6166, 0.9045], ["O", 0.5398, 0.0906, 0.7243], ["O", 0.7069, 0.0689, 0.8845], ["O", 0.3578, 0.8058, 0.798], ["O", 0.6442, 0.048, 0.5821], ["Ti", 0.8903, 0.2245, 0.6528], ["O", 0.269, 0.9851, 0.9473], ["Ti", 0.2191, 0.8395, 0.6048], ["O", 0.7541, 0.1577, 0.769], ["O", 0.6617, 0.5825, 0.762], ["O", 0.8354, 0.9152, 0.5828], ["O", 0.3884, 0.8617, 0.4755], ["Y", 0.5738, 0.1413, 0.6422], ["Y", 0.896, 0.4897, 0.8903], ["O", 0.3123, 0.4982, 0.9507], ["O", 0.7005, 0.8722, 0.7576], ["O", 0.4833, 0.7256, 0.7228], ["O", 0.0983, 0.5326, 0.6304], ["Y", 0.6304, 0.4505, 0.8178], ["Y", 0.8881, 0.1447, 0.8938], ["Ti", 0.6147, 0.4672, 0.6244], ["Ti", 0.956, 0.7267, 0.7301], ["Ti", 0.0872, 0.6776, 0.8088], ["O", 0.3409, 0.3052, 0.881], ["O", 0.0613, 0.6004, 0.4868], ["O", 0.6664, 0.9539, 0.6596], ["Ti", 0.861, 0.8463, 0.9152], ["O", 0.3268, 0.9804, 0.7403], ["O", 0.2051, 0.2039, 0.7268], ["O", 0.1253, 0.1345, 0.4785], ["O", 0.972, 0.129, 0.8232], ["O", 0.4801, 0.3144, 0.9537], ["Ti", 0.1485, 0.3758, 0.6033], ["O", 0.8417, 0.6898, 0.9226], ["O", 0.7934, 0.9368, 0.9582], ["O", 0.9522, 0.9582, 0.8872], ["O", 0.6071, 0.6345, 0.9778], ["O", 0.7773, 0.458, 0.6123], ["O", 0.5495, 0.3248, 0.6148], ["Ti", 0.0975, 0.1498, 0.7901], ["Ti", 0.503, 0.9944, 0.557], ["Ti", 0.3987, 0.65, 0.8241], ["O", 0.3581, 0.5715, 0.8734], ["O", 0.8867, 0.4102, 0.4765], ["O", 0.7628, 0.4817, 0.9429], ["Y", 0.213, 0.6128, 0.6803], ["O", 0.9248, 0.7029, 0.7868], ["Y", 0.925, 0.7991, 0.5382], ["O", 0.1745, 0.0086, 0.6278], ["O", 0.6027, 0.6437, 0.4758], ["O", 0.3224, 0.2783, 0.499], ["O", 0.5592, 0.8397, 0.5726], ["Y", 0.7778, 0.0068, 0.7144], ["O", 0.2445, 0.2392, 0.5898], ["O", 0.4033, 0.222, 0.7707], ["O", 0.7844, 0.7915, 0.4954], ["O", 0.0865, 0.2821, 0.6502], ["O", 0.1014, 0.4264, 0.8964], ["O", 0.7523, 0.7287, 0.6244], ["O", 0.9325, 0.6084, 0.5612], ["Y", 0.2885, 0.4178, 0.7691], ["O", 0.4584, 0.0189, 0.8963], ["Y", 0.7656, 0.4585, 0.7195], ["O", 0.9991, 0.2501, 0.7591], ["Y", 0.1401, 0.9546, 0.893], ["O", 0.2217, 0.5876, 0.8036], ["Ti", 0.6966, 0.8675, 0.6103], ["O", 0.5351, 0.0277, 0.5012], ["O", 0.111, 0.7038, 0.7379], ["O", 0.8892, 0.6082, 0.7003], ["Y", 0.8704, 0.4, 0.5511], ["Y", 0.65, 0.6531, 0.9028], ["O", 0.2502, 0.0372, 0.83], ["O", 0.0557, 0.3972, 0.5583], ["O", 0.3072, 0.7064, 0.5995], ["O", 0.3447, 0.9485, 0.5808], ["Ti", 0.8627, 0.2546, 0.7981], ["Ti", 0.1729, 0.2967, 0.8759], ["O", 0.7392, 0.8323, 0.8682], ["Y", 0.8165, 0.0878, 0.5507], ["O", 0.036, 0.6257, 0.8601], ["Ti", 0.2987, 0.0998, 0.6099], ["O", 0.1629, 0.7984, 0.6597], ["O", 0.5362, 0.5575, 0.5902], ["O", 0.4069, 0.8117, 0.9786], ["O", 0.274, 0.4623, 0.5816], ["O", 0.7415, 0.1942, 0.6698], ["Y", 0.8976, 0.6022, 0.6289], ["O", 0.5555, 0.4692, 0.8882], ["Y", 0.5106, 0.8961, 0.757], ["Y", 0.1411, 0.5981, 0.5523], ["O", 0.1044, 0.7947, 0.5681]]}, "definitions": "The barrier for holes is the channel's valence edge less the insulator's, and that for electrons is the insulator's conduction edge less the channel's. By our own rule, the glass's valence edge passes over one filled level for every 20 anions, which in oxides usually puts it 0.2 to 0.7 eV under the highest, and with nitrogen can put it further. Its conduction edge passes over up to as many empty levels that are spread over fewer than ten atoms.", "run_times": ["r²SCAN and HSE06 on the channel's crystal in our DFT code (8 atoms): 44 s on 16 vCPUs (Intel Xeon).", "melt, quench and vibrations of the glass with PET-MAD, 6 runs (99 atoms): 2,020 to 2,360 s each on 4 vCPUs (AMD EPYC).", "r²SCAN relaxation of the glass in our DFT code, 6 runs (99 atoms): 101 to 805 s each on 16 vCPUs (AMD EPYC, Intel Xeon).", "levels of the glass in our DFT code, once with HSE06 and twice with dielectric-dependent PBE0, 6 runs (99 atoms): 215 to 1,195 s each on 16 vCPUs (AMD EPYC, Intel Xeon).", "melt and quench of the insulator on the channel with PET-MAD, 10 runs (225 atoms): 624 to 1,137 s each on 16 vCPUs (AMD EPYC, Intel Xeon).", "r²SCAN relaxation of the stack in our DFT code, 10 runs (225 atoms): 252 to 705 s each on 16 vCPUs (AMD EPYC, Intel Xeon)."]}